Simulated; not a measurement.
{"step": "RuO(EtCp)* → RuO* + (EtCp)*", "abbreviations": {"EtCp": "ethylcyclopentadienyl, C7H9"}, "face": "Ru(10-11)", "about": "Part of a network of reactions for the thermal atomic layer deposition of Ru on itself. The slab was cut from the crystal at rev-vdW-DF2's lattice (a = 2.711, c = 4.276 Å), and is 6.5 Å thick, with its lowest 50% of atoms held. In rev-vdW-DF2 its surface energy is 10% above that of the lowest face that was tried, (0001). In rev-vdW-DF2's tests of this slab with Cl, CO and an adatom, a finer k-mesh than the energies' moved an energy of adsorption by up to 0.02 eV (1.0%), a wider cell (where the site was the same) by 0.008 eV (0.4%), and more held layers by 0.09 eV (4.8%), where the percentages are of those energies' mean size.", "method": "Plane-wave PAW DFT in our DFT code. rev-vdW-DF2 made the structures and vibrations, from starts that learned potentials proposed, and r²SCAN+rVV10, optB88-vdW and RPBE are single points on those structures. optB88-vdW is close kin to rev-vdW-DF2, so their agreement shows little, and RPBE has no dispersion, so it binds large fragments too weakly. A star marks what is adsorbed. Each fragment is alone in its cell on a clean face, where a film that grows is crowded and rough. Energies are electronic, with no zero-point energy unless they say so. The slab is Ru56, with its lowest 28 atoms held, in a cell of 0.93 nm² by 25 Å, with a dipole correction. Its k-mesh is 2×2 shifted for structures and 3×3 for energies, which are extrapolated from a Gaussian smearing of 0.2 eV. Each energy had a search for lower electronic states. rev-vdW-DF2's also tested for a magnet, and the other methods have spin only where it found one. Wavenumbers are with the slab held still, so by the reduced mass the stretch of a bond to one of its atoms is too low, by up to about half where that atom is much the lighter. Reactants and products are each at their lowest found, and apart, from runs that aren't among those timed here. Atoms count as bonded within 1.22 times the sum of their covalent radii plus 0.1 Å, and hollows of different stacking aren't told apart.", "search": "The learned potential PET-MAD began 64 scans, and refined the lowest, which it also tried at 24 other places. Another learned potential climbed from 32 copies of the lowest tops. DFT tried 3 of the lowest paths, and a lower one may exist. Moves between sites and conformers are taken to be faster than the step. One calculator jumped between all these structures, which is the likely cause of any warning on its trajectory's energy.", "known_errors": ["Against 15 barriers of small molecules on Ru, Rh, Ir and NiAl, derived from measurements (three are those of functionals that match molecular beams, one of them RPBE), the mean absolute error was 0.41 eV (46% of the mean size) in rev-vdW-DF2, 0.50 (55%) in r²SCAN+rVV10, 0.35 (39%) in optB88-vdW and 0.16 (18%) in RPBE. On average rev-vdW-DF2 put the 7 from the gas 0.56 eV (77%) too low, the 5 splittings on the surface 0.29 eV (31%) too low and the 3 recombinations 0.28 eV (22%) too high. In rev-vdW-DF2, 29 differences between them of over 0.2 eV (0.87 on average) were 58% off, and 86% had the right sign. So rev-vdW-DF2 missed our pass mark (0.2 eV and 25%, with differences under 50% off and 85% right in sign). RPBE met it. Trends between faces are barely tested. No measured case had a halogen, a precursor or a large ligand, or was on Mo or a silicide.", "In all 26 whole reactions that were checked against tabulated enthalpies (of metal halides, carbonyls and RuO₄), all four methods put the way from the gaseous precursor to the film too far uphill, by a mean 1.6 to 1.9 eV a molecule (47% to 57% of the mean size). Their spread doesn't show this error, and how it's shared among the steps is unknown.", "A random 162 steps were searched again on PET-MAD alone, about three times as hard and from another seed. In rev-vdW-DF2 its top was over 0.1 eV lower (about 14% of a typical barrier) in 24, and that much higher in 11. Only 10 of the lower ones were converged saddles that lead to the products, and those were at most 0.5 eV lower.", "As a test of the program alone, VASP made r²SCAN+rVV10 single points on the same structures for 1099 steps of smaller fragments without spin. Its barriers differed from our DFT code's by a mean 0.004 eV (0.6% of their mean size), and by at most 0.03."], "outcome": "The top is a saddle that was converged on DFT's forces, with a negative curvature along its mode. DFT relaxations from its two sides gave the structures before and after it. Those could stop at 0.05 eV/Å, so either may be a shelf and no true minimum. It's the highest point of a path of several stages, not all of which DFT followed.", "top_above_the_reactants_eV": {"rev-vdW-DF2": 1.21, "r²SCAN+rVV10": 1.2, "optB88-vdW": 1.33, "RPBE": 1.85, "range": "0.65 eV, 47% of their mean size (0.13 eV without RPBE)"}, "reaction_energy_eV": {"rev-vdW-DF2": -0.37, "r²SCAN+rVV10": -0.45, "optB88-vdW": -0.15, "RPBE": 0.37, "range": "0.82 eV, 245% of their mean size (0.30 eV without RPBE)", "signs": "differ, but only by RPBE's"}, "rates": {"about": "By transition-state theory, at kT/h over the highest in free energy of the top and the two sides, with no tunnelling, diffusion or count of equivalent paths. Where two fragments meet, a constant is per site, and is to be multiplied by both coverages. The adsorbate's atoms vibrate harmonically on a rigid slab, with imaginary modes and those under 50 cm⁻¹ raised to that, which understates the entropy of what is loosely bound.", "°C": [200, 300, 400], "forward": {"rev-vdW-DF2_zero_point_change_to_the_top_eV": -0.08, "rev-vdW-DF2_prefactor_over_the_top_at_300_°C_per_s": "6.0e+11", "log10_rate_constant_per_s": {"rev-vdW-DF2": [-0.3, 1.9, 3.3], "r²SCAN+rVV10": [-0.1, 1.9, 3.4], "optB88-vdW": [-1.5, 0.8, 2.5], "RPBE": [-7.1, -3.8, -1.5], "range": [7.0, 5.7, 4.9], "range_without_RPBE": [1.4, 1.1, 0.9]}}, "backward": {"rev-vdW-DF2_zero_point_change_to_the_top_eV": 0.05, "rev-vdW-DF2_prefactor_over_the_top_at_300_°C_per_s": "1.1e+13", "log10_rate_constant_per_s": {"rev-vdW-DF2": [-4.3, -1.3, 0.8], "r²SCAN+rVV10": [-5.1, -1.9, 0.3], "optB88-vdW": [-3.3, -0.4, 1.6], "RPBE": [-3.3, -0.4, 1.6], "range": [1.8, 1.5, 1.3], "range_without_RPBE": [1.8, 1.5, 1.3]}}}, "in_rev-vdW-DF2": {"apart": {"RuO(EtCp)*": "Ru to 4 Ru; O to 3 Ru", "RuO*": "Ru to 4 Ru; O to 2 Ru", "(EtCp)*": "C to 1 Ru (×3); C to 2 Ru (×2)"}, "along_the_path": {"before": {"eV_against_the_top_on_the_structures_mesh": -0.4, "parting_Ru1–C9_Å": 2.13, "bonded": "Ru to 4 Ru; C to 1 Ru (×4); O to 2 Ru"}, "top": {"eV_against_the_top_on_the_structures_mesh": 0.0, "parting_Ru1–C9_Å": 2.68, "bonded": "Ru to 5 Ru; C to 1 Ru (×5); O to 2 Ru"}, "after": {"eV_against_the_top_on_the_structures_mesh": -0.14, "parting_Ru1–C9_Å": 3.29, "bonded": "Ru to 3 Ru; C to 1 Ru (×5); O to 2 Ru"}}, "at_the_top": {"bonds_to_the_slab_Å": {"Ru1–Ru(s)": [2.33, 2.47, 2.82, 2.96, 3.11], "C9–Ru(s)": [2.3], "C10–Ru(s)": [2.19], "C12–Ru(s)": [2.2], "C14–Ru(s)": [2.28], "C16–Ru(s)": [2.23], "O18–Ru(s)": [2.0, 2.06]}, "own_bonds_Å": {"C2–C6": 1.53, "Ru1–H7": 1.94, "C6–H7": 1.15, "C6–C9": 1.52, "C9–C10": 1.5, "C10–C12": 1.47, "C12–C14": 1.44, "C9–C16": 1.45, "C14–C16": 1.48, "Ru1–O18": 1.98}, "bader_charge_e": -0.93, "bader_charges_e": {"Ru1": 0.33, "C2": 0.02, "C6": 0.02, "C9": -0.13, "C10": -0.11, "C12": -0.12, "C14": -0.15, "C16": -0.14, "O18": -0.84}, "work_function_eV": {"clean": 5.2, "with_it": 3.92}, "d_band_centre_of_the_bonded_atoms_when_clean_eV": -1.38, "largest_move_of_a_slab_atom_Å": 0.29, "wavenumbers_cm-1": "63i 51 78 89 120 148 182 189 245 267 301 330 341 372 411 429 521 555 569 634 728 734 759 794 804 866 885 948 951 965 1025 1033 1058 1093 1168 1184 1228 1268 1283 1302 1338 1364 1439 1443 1535 2392 2897 2937 3003 3015 3020 3036 3079 3087", "structure_Å": "Ru1 0.00 0.00 1.55; C2 -1.17 2.33 3.72; H3 -0.87 2.84 2.80; H4 -2.05 2.84 4.14; H5 -0.35 2.43 4.45; C6 -1.47 0.85 3.47; H7 -0.46 0.30 3.41; H8 -1.85 0.37 4.39; C9 -2.49 0.56 2.38; C10 -3.10 -0.80 2.21; H11 -2.79 -1.60 2.89; C12 -4.53 -0.59 1.95; H13 -5.29 -1.31 2.26; C14 -4.78 0.83 1.83; H15 -5.75 1.28 2.07; C16 -3.51 1.54 2.06; H17 -3.50 2.55 2.47; O18 -0.73 -1.84 1.50; Ru(s) 0.24 1.29 -0.37; Ru(s) 0.22 -1.68 -0.25; Ru(s) -2.31 1.27 0.20; Ru(s) -2.37 -1.56 0.29; Ru(s) 2.37 -0.18 0.03; Ru(s) -4.65 -0.18 -0.21"}}, "run_times": ["a search for a fragment's poses with the learned potential PET-MAD (74 atoms): 674 s on 16 vCPUs (AMD EPYC).", "a search for a step's saddles with the learned potential PET-MAD (74 atoms): 5,182 s on 16 vCPUs (Intel Xeon).", "rev-vdW-DF2 search for a saddle and its ends in our DFT code, with the learned potential PET-MAD choosing the steps, 2 runs (74 atoms): 4,436 to 17,706 s each on 16 vCPUs (Intel Xeon).", "rev-vdW-DF2 relaxation of a slab in our DFT code (56 atoms): 27 s on 16 vCPUs (AMD EPYC).", "rev-vdW-DF2 single point on a slab in our DFT code, with a search for lower electronic states, 3 runs (56 to 74 atoms): 19 to 386 s each on 16 vCPUs (AMD EPYC).", "r²SCAN+rVV10 single point on a slab in our DFT code, with a search for lower electronic states, 2 runs (56 to 74 atoms): 107 to 125 s each on 16 vCPUs (AMD EPYC).", "optB88-vdW single point on a slab in our DFT code, with a search for lower electronic states, 2 runs (56 to 74 atoms): 55 to 68 s each on 16 vCPUs (Intel Xeon).", "RPBE single point on a slab in our DFT code, with a search for lower electronic states, 2 runs (56 to 74 atoms): 29 to 74 s each on 16 vCPUs (AMD EPYC, Intel Xeon).", "searches for saddles and their ends with a learned potential, and not DFT (74 atoms): 47 s on one shared H100.", "rev-vdW-DF2 relaxation of a held top in our DFT code, with the learned potential PET-MAD choosing the steps (74 atoms): 218 s on 16 vCPUs (Intel Xeon).", "rev-vdW-DF2 force constants of an adsorbate by finite differences in our DFT code, 3 runs (74 atoms): 566 to 1,504 s each on 16 vCPUs (Intel Xeon)."]}